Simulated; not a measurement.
{"series": "The ions of IrF₂₋ₙ(OH)ₙ, in the gas", "what_changes": "the number of F ligands that OH replaces, n", "about": "These values are gathered from the members' own records, and the series may have further members that aren't given here. A pair of members is compared in the methods that have both. The methods disagree on it if two put it in opposite orders, each by more than any stated margin, and it's otherwise too close to tell if one is within that margin. Signs are counted likewise. A percentage is null where the mean size is within the margin. Agreement between methods doesn't show that they're right.", "quantities": [{"quantity": "the vertical ionisation energy, in eV", "methods_and_checks": ["Single points in PySCF, in a triple-zeta basis with diffuse functions (quadruple zeta for CCSD(T)), on ωB97X-D3(BJ) structures, with a shared spin–orbit shift and, unless the value is vertical, zero-point energy. A member may never have been made. The check that follows covers only the members that are marked as within it. On 24 measured vertical ionisation energies of transition metals' compounds (d⁰ and d¹⁰ halides and oxides, metallocenes and two carbonyls), ωB97M-V is off by a mean of 0.22 eV (2.3%), which passes the limit of 5% that was set beforehand, as do its trends."], "members": [{"member": "IrF2", "ωB97M-V": 10.76, "PBE0-D3(BJ)": 10.53, "r²SCAN-D4": 10.16, "B2GP-PLYP-D3(BJ)": 10.62, "CCSD(T)": 10.57}, {"member": "Ir(OH)2", "note": "In the reference determinant of B2GP-PLYP-D3(BJ), Ir(OH)2⁺ at the neutral's structure is a mixture of spins (⟨S²⟩ is 2.16, against 2.00 for a pure triplet), which makes B2GP-PLYP-D3(BJ) less sure. The quartet of Ir(OH)2 lies too close to its doublet to be sure of its spin. Its own record has more doubts.", "ωB97M-V": 9.07, "PBE0-D3(BJ)": 9.01, "r²SCAN-D4": 9.03, "B2GP-PLYP-D3(BJ)": 9.03, "CCSD(T)": 9.07}], "agreement": {"margin": 0.05, "all methods": {"on_each_member's_sign": {"agree": 2, "disagree": 0}, "on_each_pair's_order": {"agree": 1, "disagree": 0}}, "PBE0-D3(BJ) against ωB97M-V": {"on_each_member's_sign": {"agree": 2, "disagree": 0}, "on_each_pair's_order": {"agree": 1, "disagree": 0}, "mean_difference": -0.145, "mean_absolute_difference_as_percent_of_the_mean_size": 1.5, "mean_absolute_difference_in_changes_between_members_as_percent_of_their_mean_size": 10.1}, "r²SCAN-D4 against ωB97M-V": {"on_each_member's_sign": {"agree": 2, "disagree": 0}, "on_each_pair's_order": {"agree": 1, "disagree": 0}, "mean_difference": -0.32, "mean_absolute_difference_as_percent_of_the_mean_size": 3.2, "mean_absolute_difference_in_changes_between_members_as_percent_of_their_mean_size": 33.1}, "B2GP-PLYP-D3(BJ) against ωB97M-V": {"on_each_member's_sign": {"agree": 2, "disagree": 0}, "on_each_pair's_order": {"agree": 1, "disagree": 0}, "mean_difference": -0.09, "mean_absolute_difference_as_percent_of_the_mean_size": 0.9, "mean_absolute_difference_in_changes_between_members_as_percent_of_their_mean_size": 5.9}, "CCSD(T) against ωB97M-V": {"on_each_member's_sign": {"agree": 2, "disagree": 0}, "on_each_pair's_order": {"agree": 1, "disagree": 0}, "mean_difference": -0.095, "mean_absolute_difference_as_percent_of_the_mean_size": 1.0, "mean_absolute_difference_in_changes_between_members_as_percent_of_their_mean_size": 11.2}}}, {"quantity": "the adiabatic ionisation energy, in eV", "methods_and_checks": ["Single points in PySCF, in a triple-zeta basis with diffuse functions (quadruple zeta for CCSD(T)), on ωB97X-D3(BJ) structures, with a shared spin–orbit shift and, unless the value is vertical, zero-point energy. A member may never have been made. Each ion has the lowest form that any start reached. Other isomers weren't searched for, and may lie lower. The check that follows covers only the members that are marked as within it. On 23 measured adiabatic ionisation energies of transition metals' compounds (small oxides, carbonyls, Cp compounds and three monofluorides), ωB97M-V is off by a mean of 0.22 eV (2.9%), which passes the limit of 5% that was set beforehand, as do its trends."], "members": [{"member": "IrF2", "ωB97M-V": 10.7, "PBE0-D3(BJ)": 10.46, "r²SCAN-D4": 10.11, "B2GP-PLYP-D3(BJ)": 10.56, "CCSD(T)": 10.53}, {"member": "Ir(OH)2", "note": "The quartet of Ir(OH)2 lies too close to its doublet to be sure of its spin. In ωB97M-V, Ir(OH)2 is a mixture of spins (⟨S²⟩ is 0.94, against 0.75 for a pure doublet), and no energy is corrected for that.", "ωB97M-V": 8.63, "PBE0-D3(BJ)": 8.61, "r²SCAN-D4": 8.57, "B2GP-PLYP-D3(BJ)": 8.34, "CCSD(T)": 8.46}], "agreement": {"margin": 0.05, "all methods": {"on_each_member's_sign": {"agree": 2, "disagree": 0}, "on_each_pair's_order": {"agree": 1, "disagree": 0}}, "PBE0-D3(BJ) against ωB97M-V": {"on_each_member's_sign": {"agree": 2, "disagree": 0}, "on_each_pair's_order": {"agree": 1, "disagree": 0}, "mean_difference": -0.13, "mean_absolute_difference_as_percent_of_the_mean_size": 1.3, "mean_absolute_difference_in_changes_between_members_as_percent_of_their_mean_size": 10.6}, "r²SCAN-D4 against ωB97M-V": {"on_each_member's_sign": {"agree": 2, "disagree": 0}, "on_each_pair's_order": {"agree": 1, "disagree": 0}, "mean_difference": -0.325, "mean_absolute_difference_as_percent_of_the_mean_size": 3.4, "mean_absolute_difference_in_changes_between_members_as_percent_of_their_mean_size": 25.6}, "B2GP-PLYP-D3(BJ) against ωB97M-V": {"on_each_member's_sign": {"agree": 2, "disagree": 0}, "on_each_pair's_order": {"agree": 1, "disagree": 0}, "mean_difference": -0.215, "mean_absolute_difference_as_percent_of_the_mean_size": 2.2, "mean_absolute_difference_in_changes_between_members_as_percent_of_their_mean_size": 7.2}, "CCSD(T) against ωB97M-V": {"on_each_member's_sign": {"agree": 2, "disagree": 0}, "on_each_pair's_order": {"agree": 1, "disagree": 0}, "mean_difference": -0.17, "mean_absolute_difference_as_percent_of_the_mean_size": 1.8, "mean_absolute_difference_in_changes_between_members_as_percent_of_their_mean_size": 0.0}}}, {"quantity": "the adiabatic electron affinity, in eV", "methods_and_checks": ["Single points in PySCF, in a triple-zeta basis with diffuse functions (quadruple zeta for CCSD(T)), on ωB97X-D3(BJ) structures, with a shared spin–orbit shift and, unless the value is vertical, zero-point energy. A member may never have been made. Each ion has the lowest form that any start reached. Other isomers weren't searched for, and may lie lower. The check that follows covers only the members that are marked as within it. On 36 measured adiabatic electron affinities of transition metals' compounds (mostly oxides and carbonyls, with only two halides), ωB97M-V is off by a mean of 0.20 eV (9.8%), which passes the limit of 12% that was set beforehand, as do its trends."], "members": [{"member": "IrF2", "note": "In r²SCAN-D4 the adiabatic affinity is above the vertical detachment energy, by up to 0.21 eV in electronic energy, which a method's own lowest structures and states couldn't give. These are single points on ωB97X-D3(BJ)'s, so at least one of the two values is poor there.", "ωB97M-V": 2.5, "PBE0-D3(BJ)": 2.55, "r²SCAN-D4": 2.8, "B2GP-PLYP-D3(BJ)": 2.72, "CCSD(T)": 2.78}, {"member": "Ir(OH)2", "note": "The quartet of Ir(OH)2 lies too close to its doublet to be sure of its spin. In ωB97M-V, Ir(OH)2 is a mixture of spins (⟨S²⟩ is 0.94, against 0.75 for a pure doublet), and no energy is corrected for that.", "ωB97M-V": 1.88, "PBE0-D3(BJ)": 1.84, "r²SCAN-D4": 1.74, "B2GP-PLYP-D3(BJ)": 1.99, "CCSD(T)": 2.0}], "agreement": {"margin": 0.05, "all methods": {"on_each_member's_sign": {"agree": 2, "disagree": 0}, "on_each_pair's_order": {"agree": 1, "disagree": 0}}, "PBE0-D3(BJ) against ωB97M-V": {"on_each_member's_sign": {"agree": 2, "disagree": 0}, "on_each_pair's_order": {"agree": 1, "disagree": 0}, "mean_difference": 0.005, "mean_absolute_difference_as_percent_of_the_mean_size": 2.1, "mean_absolute_difference_in_changes_between_members_as_percent_of_their_mean_size": 14.5}, "r²SCAN-D4 against ωB97M-V": {"on_each_member's_sign": {"agree": 2, "disagree": 0}, "on_each_pair's_order": {"agree": 1, "disagree": 0}, "mean_difference": 0.08, "mean_absolute_difference_as_percent_of_the_mean_size": 10.0, "mean_absolute_difference_in_changes_between_members_as_percent_of_their_mean_size": 71.0}, "B2GP-PLYP-D3(BJ) against ωB97M-V": {"on_each_member's_sign": {"agree": 2, "disagree": 0}, "on_each_pair's_order": {"agree": 1, "disagree": 0}, "mean_difference": 0.165, "mean_absolute_difference_as_percent_of_the_mean_size": 7.5, "mean_absolute_difference_in_changes_between_members_as_percent_of_their_mean_size": 17.7}, "CCSD(T) against ωB97M-V": {"on_each_member's_sign": {"agree": 2, "disagree": 0}, "on_each_pair's_order": {"agree": 1, "disagree": 0}, "mean_difference": 0.2, "mean_absolute_difference_as_percent_of_the_mean_size": 9.1, "mean_absolute_difference_in_changes_between_members_as_percent_of_their_mean_size": 25.8}}}, {"quantity": "the peak of the total cross section for ionisation by electrons, in Å²", "methods_and_checks": ["The binary-encounter-Bethe (BEB) model, on PySCF's Hartree–Fock orbitals with its threshold moved to DFT's ionisation energy, or on G₀W₀'s levels from ωB97X-D3(BJ). Both have core potentials beyond Ne. On 1 measured peak cross section of a transition metal's compound, BEB on Hartree–Fock's levels is off by 0.30 Å² (2.0%), but that is too few to judge."], "members": [{"member": "IrF2", "BEB on Hartree–Fock's levels": 6.85, "BEB on G₀W₀'s levels": 8.43}, {"member": "Ir(OH)2", "note": "The quartet of Ir(OH)2 lies too close to its doublet to be sure of its spin. In ωB97M-V, Ir(OH)2 is a mixture of spins (⟨S²⟩ is 0.94, against 0.75 for a pure doublet), and no energy is corrected for that.", "BEB on Hartree–Fock's levels": 8.9, "BEB on G₀W₀'s levels": 11.0}], "agreement": {"BEB on G₀W₀'s levels against BEB on Hartree–Fock's levels": {"on_each_member's_sign": {"agree": 2, "disagree": 0}, "on_each_pair's_order": {"agree": 1, "disagree": 0}, "mean_difference": 1.84, "mean_absolute_difference_as_percent_of_the_mean_size": 23.4, "mean_absolute_difference_in_changes_between_members_as_percent_of_their_mean_size": 25.4}}}, {"quantity": "the mean static electronic polarisability, in Å³", "methods_and_checks": ["ωB97M-V without its VV10 term, in PySCF, with all electrons in x2c-TZVPPall and diffuse functions. The polarisability is the electronic part alone, from the dipole in small static fields. The check that follows covers only the members that are marked as within it. On 16 measured polarisabilities (of hydrides, halides, three metallocenes and OsO4), ωB97M-V is off by a mean of 0.31 Å³ (3.6%), which passes the limit of 6% that was set beforehand, as do its trends."], "members": [{"member": "IrF2", "ωB97M-V": 4.98}, {"member": "Ir(OH)2", "note": "The quartet of Ir(OH)2 lies too close to its doublet to be sure of its spin. In ωB97M-V, Ir(OH)2 is a mixture of spins (⟨S²⟩ is 0.94, against 0.75 for a pure doublet), and no energy is corrected for that.", "ωB97M-V": 7.26}]}]}